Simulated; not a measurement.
{"property": "core-level binding energies and their shifts (XPS)", "surface": "bare C54-TiSi₂(001)", "species": "Si2H6 (disilane), after a reaction on the surface. It is split into 2 × SiH3 (bonded to the surface's Si and Ti). Within the adsorbate 1 Si–Si bond opened.", "structure_from": "r²SCAN+rVV10 in our DFT code relaxed it, after a search with a learned potential. That search was for the whole adsorbate and met this product on the way, so other products may lie lower, and the barrier to it wasn't calculated. In that functional it lies at -2.26 eV from the clean slab and the free adsorbate.", "series": ["Core levels of the products of the adsorption of Si2H6 on bare silicides and aluminides, changing the compound"], "slab": "The slab was cut from the bulk crystal, with 4 atomic layers. The lowest 2 are held at the bulk's places. Here its cell has 32 Ti, 66 Si and 6 H in all, on 1.57 nm², which makes 0.64 of the added species per nm². This four-layer slab takes a slight (2×1) distortion, which is calculated and not a measured one. The clean face is metastable, as a rearranged form of a slab of 96 atoms lies about 1.1 eV lower in r²SCAN+rVV10.", "definition": "A binding energy is the energy that takes one electron out of that atom's core shell, with the other electrons relaxed and the nuclei held, as in the main line of an X-ray photoelectron spectrum (XPS). It counts from the Fermi level. For a shift from a gas, the clean face's work function is added. A shift is this line less the other, so that a positive one is a higher binding energy. Its initial-state part is the change in the depth of the shell's Kohn–Sham level without a hole, and its final-state part is the rest, which is negative where the hole is better screened. Satellites, multiplets and vibrations are left out.", "method": "Plane-wave PAW DFT in VASP 6.6.1, in r²SCAN, RPBE and PBEsol, all on that one structure, with a cutoff of 450 eV, real-space projectors, Gaussian smearing of 0.15 eV, a Γ-centred 3×3 mesh, and the Coulomb kernel cut off across the vacuum. The PAW files are Ti_sv, Si_GW and H. Each energy is the difference of two self-consistent total energies, with and without the hole (ΔSCF). The hole is spherical and has no spin, and the rest of the core is frozen. The runs have no spin. The electron goes to the Fermi level. Our own classical correction, for a charge and its mirror image with the calculated dipole, takes out the repulsion of the hole's periodic images. Charges are Bader's, from critic2, and count the hole's own. They're only a rough guide to a shift, since a hole makes its atom's basin swell, and the border between two atoms of one element moves easily. So a species' gain of Bader electrons overstates what the hole draws from the slab, most of all where its atom is bonded to the surface. A bond here is a distance within about 0.4 Å of the sum of two covalent radii. For H that is 0.3 Å, so a line's fragment may be named without an H that bridges to the surface.", "scale": "The calculation gives only differences, so each functional is made to match one measured line of each element, which no shift depends on: Si 2p3/2 at 107.1 eV in SiH4 gas (our estimate from the 107.3 eV that Ozaki et al., 2016 give for Si 2p, which we take for the doublet's centre); Ti 2p3/2 at 453.8 eV from the Fermi level in titanium (as given by the X-Ray Data Booklet).", "known_errors": "Our lab check was on faces of metals, clean and with atoms or small molecules. r²SCAN missed 19 measured shifts of the substrate's own top atoms by 0.07 eV on average, or 20% of their mean size (RPBE by 0.06 eV and PBEsol by 0.06 eV), and by 0.1 at most, and had the right sign in 15 of the 15 of 0.2 eV or more. It missed 34 binding energies by 0.20 eV on average, or 0.05% (RPBE by 0.26 eV and PBEsol by 0.27 eV), and by 0.7 at most. In a change of those from one species or surface to another it missed by 0.29 eV, or 23% of the changes' mean size. That met our own marks. It had no case like this one, with such a species on this sort of substrate, so these values' errors may be larger. The scale of Ti is set in a metallic crystal, and carries over to other materials less well. On such scales r²SCAN's binding energies of gases were off from measurements by -0.1 to +0.1 eV for Sn, -1.2 to -0.3 eV for Ti, -1.1 to -0.3 eV for Cr, +0.3 to +0.4 eV for Fe and +0.2 to +0.9 eV for Co (at most 0.3%), and no other element was tested. A distance between such a line and another element's has that error too, and shifts between like compounds should be surer. On the molecules by which we chose the PAW files, r²SCAN's shifts differed on average from those of all-electron PySCF, whose whole core relaxes, by 0.18 eV for Si (7%; 6 molecules; 0.11 eV in the final-state part alone) and 0.09 eV for Ti (3%; 3 molecules; 0.10 eV in the final-state part alone). In tests on Al, Cu or Ru, a line moved by 0.02 eV on average and 0.07 at most with the holes twice as far apart, at the same coverage (6 holes, in PBEsol); by 0.01 eV on average and 0.02 at most with a finer k-mesh (6 holes, in PBEsol); by 0.04 eV on average and 0.14 at most with a cutoff of 600 eV and exact projectors (6 holes, in r²SCAN). At the top of a tall species the holes' distance moved one by 0.11 eV. No thicker slab of a metal was tested. No shift of a surface species from a free molecule was checked against measurements, and such a one also has the error of the face's vacuum level. The lines are for this coverage, and include the field of the species in the other cells. In three PBEsol tests outside metals, a quarter of the coverage moved a line by 0.14 to 0.37 eV, or 14 to 27% of the species' change to the vacuum level. A line also depends on its structure: bonds 0.02 Å shorter moved one molecule's Hf 4f by 0.22 eV.", "substrate": {"about": "Its own lines are of a hole in a supercell of 108 atoms of the bulk crystal, at the slab's calculated lattice. The scales' crystals have lattices of their own, so even a pure metal's line can differ a little from the one that sets its scale.", "binding_energy_eV": {"Ti 2p3/2": {"r²SCAN": 453.35, "RPBE": 453.39, "PBEsol": 453.36}, "Si 2p3/2": {"r²SCAN": 98.97, "RPBE": 99.08, "PBEsol": 99.16}}, "clean_face's_work_function_eV": {"r²SCAN": 3.76, "RPBE": 3.66, "PBEsol": 3.84}, "work_function_with_the_species_in_r²SCAN_eV": 3.97}, "lines": [{"line": "Si 2p3/2", "atom": "Si1", "which_is": "Si in SiH3, bonded to 3 H, and to 2 Si and 2 Ti of the surface", "atoms_like_it_with_itself": 1, "bond_lengths_ang": {"H": [1.48, 1.71, 1.71], "surface Si": [2.34, 2.36], "surface Ti": [2.8, 2.99]}, "height_over_the_clean_face's_outermost_heavy_atom_ang": 1.6, "binding_energy_eV": {"r²SCAN": 100.17, "RPBE": 100.18, "PBEsol": 100.22}, "shifts": [{"from": "the substrate's own line", "eV": {"r²SCAN": 1.19, "RPBE": 1.1, "PBEsol": 1.06}, "initial-state_part_in_r²SCAN_eV": 0.78, "final-state_part_in_r²SCAN_eV": 0.41}, {"from": "free Si2H6's Si bonded to 3 H and Si", "eV": {"r²SCAN": -2.65, "RPBE": -2.74, "PBEsol": -2.56}, "initial-state_part_in_r²SCAN_eV": 0.5, "final-state_part_in_r²SCAN_eV": -3.15}], "in_r²SCAN": {"bader_charge_without_and_with_the_hole_e": [1.31, -0.05], "species'_gain_of_bader_electrons_with_the_hole": 1.64, "correction_for_the_hole's_images_already_included_eV": 0.0}}, {"line": "Si 2p3/2", "atom": "Si2", "which_is": "Si in SiH3, bonded to 3 H, and to Si and Ti of the surface", "atoms_like_it_with_itself": 1, "bond_lengths_ang": {"H": [1.49, 1.49, 1.58], "surface Si": [2.45], "surface Ti": [2.59]}, "height_over_the_clean_face's_outermost_heavy_atom_ang": 2.2, "binding_energy_eV": {"r²SCAN": 100.06, "RPBE": 100.06, "PBEsol": 100.07}, "shifts": [{"from": "the substrate's own line", "eV": {"r²SCAN": 1.08, "RPBE": 0.98, "PBEsol": 0.91}, "initial-state_part_in_r²SCAN_eV": 0.48, "final-state_part_in_r²SCAN_eV": 0.6}, {"from": "free Si2H6's Si bonded to 3 H and Si", "eV": {"r²SCAN": -2.76, "RPBE": -2.85, "PBEsol": -2.71}, "initial-state_part_in_r²SCAN_eV": 0.21, "final-state_part_in_r²SCAN_eV": -2.97}], "in_r²SCAN": {"bader_charge_without_and_with_the_hole_e": [1.62, 0.67], "species'_gain_of_bader_electrons_with_the_hole": 1.0, "correction_for_the_hole's_images_already_included_eV": -0.01}}, {"line": "Ti 2p3/2", "atom": "Ti3", "which_is": "surface Ti bonded to H and 7 Si, and to Si of the species", "atoms_like_it_with_itself": 1, "bond_lengths_ang": {"H": [1.86], "Si": "2.54 to 3.04", "species Si": [2.99]}, "height_over_the_clean_face's_outermost_heavy_atom_ang": 0.0, "binding_energy_eV": {"r²SCAN": 453.92, "RPBE": 453.91, "PBEsol": 453.87}, "shifts": [{"from": "the substrate's own line", "eV": {"r²SCAN": 0.57, "RPBE": 0.52, "PBEsol": 0.51}, "initial-state_part_in_r²SCAN_eV": 0.92, "final-state_part_in_r²SCAN_eV": -0.35}], "in_r²SCAN": {"bader_charge_without_and_with_the_hole_e": [1.29, 0.88], "correction_for_the_hole's_images_already_included_eV": 0.0}}, {"line": "Si 2p3/2", "atom": "Si4", "which_is": "surface Si bonded to Si and 3 Ti, and to 2 Si of the species", "atoms_like_it_with_itself": 1, "bond_lengths_ang": {"Si": [2.49], "Ti": [2.58, 2.58, 2.76], "species Si": [2.36, 2.45]}, "height_over_the_clean_face's_outermost_heavy_atom_ang": 0.1, "binding_energy_eV": {"r²SCAN": 99.51, "RPBE": 99.58, "PBEsol": 99.66}, "shifts": [{"from": "the substrate's own line", "eV": {"r²SCAN": 0.54, "RPBE": 0.51, "PBEsol": 0.5}, "initial-state_part_in_r²SCAN_eV": 0.46, "final-state_part_in_r²SCAN_eV": 0.08}], "in_r²SCAN": {"bader_charge_without_and_with_the_hole_e": [-0.3, -1.25], "correction_for_the_hole's_images_already_included_eV": 0.0}}, {"line": "Ti 2p3/2", "atom": "Ti5", "which_is": "surface Ti bonded to H and 8 Si, and to Si of the species", "atoms_like_it_with_itself": 2, "bond_lengths_ang": {"H": [1.98], "Si": "2.52 to 2.85", "species Si": [2.59]}, "height_over_the_clean_face's_outermost_heavy_atom_ang": -0.1, "binding_energy_eV": {"r²SCAN": 453.63, "RPBE": 453.66, "PBEsol": 453.63}, "shifts": [{"from": "the substrate's own line", "eV": {"r²SCAN": 0.28, "RPBE": 0.27, "PBEsol": 0.27}, "initial-state_part_in_r²SCAN_eV": 0.51, "final-state_part_in_r²SCAN_eV": -0.23}], "in_r²SCAN": {"bader_charge_without_and_with_the_hole_e": [1.22, 0.81], "range_of_the_like_atoms'_initial-state_shifts_from_this_one_eV": [0.0, 0.32], "correction_for_the_hole's_images_already_included_eV": 0.0}}, {"line": "Si 2p3/2", "atom": "Si6", "which_is": "surface Si bonded to 4 Ti and 2 Si, and to Si of the species", "atoms_like_it_with_itself": 1, "bond_lengths_ang": {"Ti": [2.53, 2.59, 2.92, 2.94], "Si": [2.54, 2.57], "species Si": [2.34]}, "height_over_the_clean_face's_outermost_heavy_atom_ang": 0.0, "binding_energy_eV": {"r²SCAN": 99.21, "RPBE": 99.29, "PBEsol": 99.39}, "shifts": [{"from": "the substrate's own line", "eV": {"r²SCAN": 0.24, "RPBE": 0.22, "PBEsol": 0.23}, "initial-state_part_in_r²SCAN_eV": 0.29, "final-state_part_in_r²SCAN_eV": -0.05}], "in_r²SCAN": {"bader_charge_without_and_with_the_hole_e": [-0.47, -1.27], "correction_for_the_hole's_images_already_included_eV": 0.0}}], "agreement_of_the_functionals": {"shifts_whose_sign_they_agree_on": 8, "shifts_whose_sign_they_disagree_on": 0, "their_mean_span": "0.09 eV, or 8% of the shifts' mean size"}, "clean_face's_top_atoms'_binding_energies_in_r²SCAN_eV": ["Si bonded to 2 Si and 4 Ti, 0.1 Å deep: 99.04", "Ti bonded to 8 Si, 0.1 Å deep: 453.74", "Ti bonded to 10 Si, 2.2 Å deep: 453.35", "Ti bonded to 10 Si, 2.1 Å deep: 453.68", "Si bonded to 2 Si and 5 Ti, 2.2 Å deep: 99.11"], "structure": {"about": "In Å, with z along the outward normal. The atoms with lines are numbered, and the rest of the species and the slab's nearest atoms follow.", "cell_ang": [[12.547, 0.0, 0.0], [-1.763, 12.492, 0.0], [0.0, 0.0, 20.0]], "atoms": ["Si1 0.00 0.00 0.00", "Si2 2.92 -0.84 0.51", "Ti3 -0.48 -2.45 -1.65", "Si4 1.74 -0.27 -1.57", "Ti5 4.24 -0.91 -1.71", "Si6 -1.66 0.25 -1.63", "H -0.32 -1.68 0.04", "H -0.12 -0.03 1.48", "H 0.38 1.66 0.13", "H 2.49 -2.00 1.33", "H 2.90 0.38 1.37", "H 4.45 -1.07 0.25", "Ti 0.52 2.20 -1.64", "Si 3.25 1.71 -1.69", "Si 4.56 -2.25 -3.81", "Ti -1.74 1.47 -3.84", "Si -0.88 -1.07 -3.76", "Si -3.21 -1.76 -1.71", "Si -2.38 2.71 -1.70", "Ti 1.84 -1.64 -3.75", "Si 0.06 -3.73 -3.83", "Si 3.61 0.46 -3.81", "Ti -4.21 0.67 -1.74", "Si 0.39 -4.88 -1.72", "Si 0.97 0.94 -3.81", "Si 6.84 -1.68 -1.74", "Si 2.50 -3.03 -1.73", "Si 5.74 1.47 -1.72", "Si -2.14 -4.74 -1.74", "Si 5.03 -3.64 -1.63", "Ti 6.32 -0.09 -3.77", "Si -3.54 -0.62 -3.85", "Ti -2.65 -3.23 -3.78"]}, "run_times": ["the ground state of a slab in VASP, in PBEsol and then RPBE and then r²SCAN (104 atoms): 2,886 s on 16 vCPUs (AMD EPYC).", "a core hole of a slab in VASP, in PBEsol and then RPBE and then r²SCAN, 6 runs (104 atoms): 2,311 to 4,925 s each on 16 vCPUs (AMD EPYC, Intel Xeon)."]}